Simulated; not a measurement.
{"material": "amorphous SiO₂/largely crystalline HfO₂ with an oxide layer of 75% Pm and 25% Ce", "family": "dipole layers between amorphous silica and largely crystalline hafnia", "design": {"dopant": "Ce", "codopant": "Pm", "share": 75}, "added_cations_1e14_per_cm2": {"Ce": 1.81, "Pm": 5.44}, "method": "Learned potentials made this structure. NEP89 quenched the two films, and PET-MAD relaxed them, and then, with every mass set to 25 u, melted the middle of the stack at 5000 K, held it at 3200 K for 4.5 ps, cooled it to 1400 K in 9 ps and then to 100 K, and relaxed it. r²SCAN in our DFT code at 500 eV (PAW, Γ point, dipole correction) then relaxed it for up to 12 steps, towards 0.12 eV/Å. Atoms tagged 0 stayed where the potentials put them, and those tagged 2 moved as one body. The undoped stacks' and crystalline oxides' values were calculated beforehand in our DFT code, with the same PAW files. A threshold shift is the vacuum step of a blank, which is the same stack with a layer of HfO₂, less this stack's. The learned potential is poor for open 4f shells, so it melted La in place of Pm, and only the DFT relaxation tells the two apart. There Pm is trivalent, with its 4f electrons held in the core, so their levels are left out of the gap.", "check_against_measurements": "This method missed its check: for six elements, differences between mean shifts were 0.32 V off, where 0.25 was allowed and predicting no change gives 0.44. That supports a large change's direction, and not its size. The other quantities are unchecked. No measured shift was compared for Ce. No measured shift was compared for Pm.", "limits": "There is no silicon channel, gate metal or fixed charge, and the layer was put at the interface by hand. The potentials have no explicit long-range electrostatics. PET-MAD's energies favour large dipoles more than r²SCAN's do, so it probably exaggerates differences between layers. The slab's free faces can set its gap. The melt's height is fixed by an assumed volume for each oxide, which the added thickness mostly repeats.", "note": "This is one small glass. Its step scatters from glass to glass by 0.6 to 1.2 V, depending on the layer, so only the mean of many is a prediction. A state's shares are as our DFT code divides it among the atoms, and another division would give other shares.", "caution": "Some of these results are doubtful; see the notes after them.", "zero_of_the_shifts": "The blank only adds HfO₂ to HfO₂, which should shift nothing, yet its vacuum step lies 0.26 ± 0.05 V from that of the stack with no layer, for an unknown cause. So the zero of these shifts is unsure by about that much, and those from the blank were mostly more negative than the measured ones.", "threshold_shift_of_all_cells_V": {"mean": -0.546, "standard_error": 0.064, "cells": 127, "mean_from_the_stack_with_no_layer": -0.279}, "r2SCAN": {"vacuum_step_hafnia_less_silica_eV": -1.55, "slab_gap_eV": 1.507, "highest_filled_state_shares": {"O": 0.95, "Si": 0.04, "Hf": 0.0, "Pm": 0.01, "Ce": 0.0}, "lowest_empty_state_shares": {"O": 0.04, "Si": 0.0, "Hf": 0.0, "Pm": 0.0, "Ce": 0.96}, "threshold_shift_V": -0.067, "largest_force_left_eV_per_angstrom": 0.075, "dopants": {"Ce": {"effective_coordination_number": 3.72, "oxygen_bond_angstrom": 2.148, "share_of_its_oxygens_on_Si": 0.25, "share_of_its_oxygens_on_Hf": 0.5}, "Pm": {"effective_coordination_number": 5.45, "oxygen_bond_angstrom": 2.381, "share_of_its_oxygens_on_Si": 0.6, "share_of_its_oxygens_on_Hf": 0.36}}, "Si_O_Si_bridges": 41, "oxygens_on_one_Si": 14, "O_O_bonds": 0}, "structure_from_the_learned_potentials": {"cell_angstrom": [10.5, 10.5, 29.0], "elements": "O O O O Si O Si O O O O O Si O O Si Si Si O Si Si O O O Si O Si O O Si O O O Si O O O O O Si Si O O Si O O O O O Si Si O O O O O O Si Si O Si O O O Si Si O O Si O O Si O O Hf Hf O O O O O O O O O Hf Hf O Hf O Hf Hf Hf Hf O O Hf O Hf O O O O O O O O Hf Hf O Hf Hf Hf O O O Hf O O O O O O Hf O Hf O O O O O O Hf Hf O O O Hf O O O O Hf Hf Pm O O O O O Pm Pm O O Pm O Ce Ce O O O O Pm O Pm", "tags": "101100001101111010111001000011101101111100010001011101000000111001010010112112121122211212111222212212111212222211222221211211111212212111122212111111111111111111111", "positions_angstrom": [[3.553, 8.373, 9.948], [8.443, 6.073, 7.582], [7.215, 6.599, 11.621], [6.99, 1.108, 11.338], [9.724, 2.888, 8.063], [2.887, 0.908, 7.768], [4.263, 3.494, 6.736], [10.034, 6.24, 5.572], [0.923, 9.02, 9.832], [3.832, 5.082, 13.209], [4.219, 4.968, 6.069], [9.407, 6.506, 10.153], [3.688, 1.738, 8.913], [5.058, 6.061, 10.122], [2.276, 6.436, 10.248], [7.697, 0.242, 5.593], [3.373, 1.232, 11.713], [8.454, 5.959, 5.949], [3.982, 2.542, 12.43], [0.882, 1.645, 13.297], [5.542, 1.939, 15.335], [3.634, 6.554, 7.93], [2.22, 6.694, 5.766], [5.5, 3.308, 14.338], [1.938, 1.7, 6.681], [7.77, 4.581, 5.358], [6.352, 8.117, 5.853], [4.83, 7.526, 5.708], [7.438, 4.869, 9.68], [5.865, 0.421, 10.453], [5.94, 4.273, 11.843], [3.028, 2.708, 5.98], [8.936, 8.935, 8.844], [8.842, 5.455, 9.039], [8.655, 2.882, 6.876], [9.331, 1.872, 9.258], [4.548, 0.133, 11.43], [1.446, 1.857, 14.824], [2.802, 1.707, 10.264], [4.806, 3.834, 12.939], [7.491, 9.409, 8.236], [9.236, 10.458, 5.149], [0.541, 7.594, 7.667], [1.939, 8.291, 13.694], [6.641, 9.567, 5.121], [3.904, 3.24, 8.328], [10.012, 4.357, 8.698], [6.67, 9.732, 9.612], [6.643, 8.289, 7.435], [3.768, 6.779, 9.509], [6.416, 5.438, 10.825], [3.48, 8.794, 13.801], [7.672, 0.173, 7.227], [2.133, 0.685, 12.629], [0.144, 10.117, 7.434], [0.609, 8.67, 5.266], [5.844, 3.1, 6.565], [0.024, 8.908, 8.515], [0.727, 7.261, 6.066], [7.322, 1.73, 5.041], [8.792, 7.141, 11.601], [9.905, 0.957, 13.323], [0.852, 2.97, 12.392], [1.306, 0.767, 5.509], [0.179, 10.134, 5.804], [2.051, 8.089, 10.565], [0.671, 2.4, 7.482], [9.663, 6.42, 12.783], [3.73, 6.478, 6.333], [7.495, 7.1, 5.307], [5.182, 1.223, 9.205], [7.357, 3.101, 5.947], [2.386, 5.606, 19.574], [2.452, 1.893, 19.965], [7.533, 7.136, 23.531], [1.402, 3.662, 19.826], [3.788, 8.564, 16.539], [8.681, 1.886, 23.959], [5.665, 0.483, 14.707], [9.007, 3.637, 22.146], [7.708, 1.862, 20.094], [5.233, 0.168, 18.302], [3.43, 5.382, 23.956], [1.033, 3.633, 21.953], [0.994, 8.885, 23.912], [1.304, 0.13, 19.75], [9.159, 1.858, 18.588], [8.682, 8.884, 23.959], [6.604, 3.614, 19.904], [6.282, 3.638, 21.946], [4.023, 9.03, 18.442], [3.957, 1.888, 18.474], [1.106, 7.186, 19.877], [7.533, 3.636, 23.532], [3.436, 8.89, 23.955], [6.24, 8.887, 23.9], [4.872, 8.888, 22.426], [0.018, 3.693, 18.401], [10.124, 8.886, 22.437], [3.436, 1.886, 23.955], [10.419, 5.411, 20.312], [3.752, 3.636, 22.138], [5.169, 8.959, 20.296], [4.907, 7.139, 18.535], [2.699, 3.593, 18.098], [3.757, 7.137, 22.146], [2.698, 0.247, 18.06], [4.872, 1.888, 22.425], [7.536, 0.135, 23.532], [0.992, 1.888, 23.914], [10.124, 1.887, 22.438], [2.286, 3.635, 23.536], [6.577, 0.149, 19.816], [10.445, 1.884, 20.249], [9.005, 7.139, 22.141], [6.236, 5.387, 23.903], [2.286, 7.136, 23.537], [6.283, 7.135, 21.944], [1.035, 7.139, 21.952], [7.655, 5.412, 20.144], [3.756, 0.139, 22.139], [2.388, 8.744, 19.626], [4.236, 1.959, 16.33], [2.291, 0.136, 23.537], [10.426, 0.082, 18.347], [6.491, 7.151, 19.832], [7.662, 8.895, 19.896], [7.936, 0.231, 18.131], [5.142, 1.898, 20.249], [0.988, 5.39, 23.904], [7.979, 3.678, 18.339], [8.678, 5.389, 23.955], [4.87, 5.386, 22.428], [4.087, 5.213, 18.437], [6.24, 1.889, 23.899], [9.13, 5.196, 16.568], [6.916, 6.142, 15.024], [9.104, 5.448, 18.646], [10.39, 8.888, 20.288], [9.009, 0.136, 22.146], [1.034, 0.135, 21.957], [6.284, 0.135, 21.946], [9.067, 8.91, 18.356], [10.12, 5.389, 22.432], [3.05, 10.484, 15.398], [0.963, 9.169, 14.605], [7.823, 7.032, 18.23], [9.615, 1.999, 16.541], [6.96, 2.314, 16.049], [8.927, 8.891, 16.32], [1.34, 5.152, 12.531], [8.413, 0.434, 15.352], [5.125, 5.272, 20.265], [1.891, 6.766, 14.248], [4.506, 6.911, 14.821], [0.439, 4.706, 14.696], [6.868, 4.603, 16.273], [0.657, 3.469, 16.195], [8.858, 8.725, 11.721], [4.657, 5.395, 16.516], [5.346, 3.59, 18.298], [1.606, 8.175, 12.083], [9.106, 0.465, 11.043], [10.434, 7.163, 18.245], [9.733, 6.952, 15.116]]}, "structure_after_r2SCAN": {"cell_angstrom": [10.5, 10.5, 29.0], "elements": "O O O O Si O Si O O O O O Si O O Si Si Si O Si Si O O O Si O Si O O Si O O O Si O O O O O Si Si O O Si O O O O O Si Si O O O O O O Si Si O Si O O O Si Si O O Si O O Si O O Hf Hf O O O O O O O O O Hf Hf O Hf O Hf Hf Hf Hf O O Hf O Hf O O O O O O O O Hf Hf O Hf Hf Hf O O O Hf O O O O O O Hf O Hf O O O O O O Hf Hf O O O Hf O O O O Hf Hf Pm O O O O O Pm Pm O O Pm O Ce Ce O O O O Pm O Pm", "tags": "101100001101111010111001000011101101111100010001011101000000111001010010112112121122211212111222212212111212222211222221211211111212212111122212111111111111111111111", "positions_angstrom": [[3.619, 8.521, 9.754], [8.443, 6.073, 7.582], [7.403, 6.647, 11.639], [7.048, 1.152, 11.284], [9.724, 2.888, 8.063], [2.887, 0.908, 7.768], [4.263, 3.494, 6.736], [10.034, 6.24, 5.572], [0.965, 9.08, 9.778], [3.875, 5.127, 13.162], [4.219, 4.968, 6.069], [9.531, 6.53, 10.142], [3.723, 1.735, 8.881], [5.201, 6.295, 10.108], [2.426, 6.591, 10.356], [7.697, 0.242, 5.593], [3.475, 1.296, 11.664], [8.454, 5.959, 5.949], [4.099, 2.587, 12.4], [1.046, 1.662, 13.32], [5.844, 2.116, 15.188], [3.634, 6.554, 7.93], [2.22, 6.694, 5.766], [5.718, 3.445, 14.176], [1.938, 1.7, 6.681], [7.77, 4.581, 5.358], [6.352, 8.117, 5.853], [4.83, 7.526, 5.708], [7.499, 4.942, 9.67], [5.922, 0.449, 10.413], [5.963, 4.387, 11.724], [3.028, 2.708, 5.98], [8.936, 8.924, 8.832], [8.903, 5.498, 9.034], [8.655, 2.882, 6.876], [9.363, 1.867, 9.267], [4.615, 0.173, 11.393], [1.722, 1.716, 14.825], [2.859, 1.765, 10.243], [4.892, 3.921, 12.844], [7.491, 9.409, 8.236], [9.236, 10.458, 5.149], [0.541, 7.594, 7.667], [2.28, 8.596, 13.54], [6.641, 9.567, 5.121], [3.904, 3.24, 8.328], [10.012, 4.357, 8.698], [6.687, 9.724, 9.614], [6.643, 8.289, 7.435], [3.865, 6.902, 9.474], [6.524, 5.579, 10.797], [3.831, 9.02, 13.651], [7.672, 0.173, 7.227], [2.221, 0.759, 12.543], [0.144, 10.117, 7.434], [0.609, 8.67, 5.266], [5.844, 3.1, 6.565], [0.024, 8.908, 8.515], [0.727, 7.261, 6.066], [7.322, 1.73, 5.041], [8.975, 7.206, 11.599], [10.049, 1.009, 13.255], [1.03, 3.151, 12.716], [1.306, 0.767, 5.509], [0.179, 10.134, 5.804], [2.173, 8.266, 10.489], [0.671, 2.4, 7.482], [9.937, 6.578, 12.786], [3.73, 6.478, 6.333], [7.495, 7.1, 5.307], [5.221, 1.225, 9.158], [7.357, 3.101, 5.947], [2.724, 5.819, 19.321], [2.812, 2.093, 19.734], [7.922, 7.363, 23.272], [1.721, 3.868, 19.569], [4.068, 8.666, 16.363], [9.07, 2.113, 23.699], [6.057, 0.634, 14.639], [9.396, 3.864, 21.886], [8.074, 2.084, 19.823], [5.58, 0.355, 18.04], [3.82, 5.61, 23.697], [1.422, 3.86, 21.694], [1.383, 9.112, 23.652], [1.677, 0.336, 19.495], [9.506, 2.113, 18.32], [9.071, 9.111, 23.7], [6.967, 3.845, 19.635], [6.67, 3.865, 21.687], [4.385, 9.2, 18.233], [4.31, 2.084, 18.262], [1.441, 7.388, 19.598], [7.922, 3.863, 23.273], [3.826, 9.117, 23.696], [6.629, 9.114, 23.641], [5.262, 9.115, 22.166], [0.375, 3.943, 18.083], [10.513, 9.114, 22.177], [3.825, 2.114, 23.695], [10.757, 5.638, 20.028], [4.141, 3.863, 21.878], [5.541, 9.178, 20.046], [5.318, 7.331, 18.295], [3.022, 3.766, 17.875], [4.146, 7.364, 21.886], [3.054, 0.429, 17.824], [5.261, 2.115, 22.166], [7.925, 0.362, 23.273], [1.381, 2.115, 23.654], [10.513, 2.114, 22.178], [2.675, 3.862, 23.276], [6.935, 0.384, 19.553], [10.81, 2.168, 19.979], [9.394, 7.366, 21.881], [6.625, 5.614, 23.644], [2.675, 7.363, 23.277], [6.672, 7.362, 21.685], [1.424, 7.366, 21.692], [8.017, 5.642, 19.852], [4.145, 0.366, 21.879], [2.746, 8.938, 19.395], [4.495, 2.122, 16.119], [2.68, 0.363, 23.278], [10.784, 0.346, 18.122], [6.878, 7.4, 19.595], [8.037, 9.178, 19.682], [8.29, 0.463, 17.825], [5.516, 2.102, 20.0], [1.377, 5.618, 23.645], [8.335, 3.912, 18.073], [9.067, 5.616, 23.696], [5.259, 5.613, 22.168], [4.424, 5.424, 18.233], [6.629, 2.116, 23.64], [9.196, 5.623, 16.254], [6.799, 6.293, 14.617], [9.425, 5.682, 18.331], [10.748, 9.086, 20.007], [9.398, 0.363, 21.887], [1.424, 0.362, 21.697], [6.673, 0.362, 21.687], [9.426, 9.151, 18.12], [10.509, 5.616, 22.172], [3.448, 10.597, 15.308], [1.37, 9.38, 14.594], [8.225, 7.348, 18.051], [9.933, 2.239, 16.281], [7.242, 2.56, 15.887], [9.3, 9.109, 16.09], [1.524, 5.305, 12.582], [8.602, 0.634, 15.284], [5.502, 5.493, 20.034], [2.171, 7.044, 14.016], [4.605, 7.016, 14.642], [0.985, 5.066, 14.863], [7.133, 4.87, 15.915], [1.209, 3.486, 16.014], [9.014, 8.795, 11.65], [4.828, 5.572, 16.312], [5.666, 3.797, 18.072], [1.826, 8.59, 11.988], [9.115, 0.509, 11.054], [10.84, 7.37, 17.891], [10.385, 7.29, 15.083]]}, "notes_on_the_results": {"known_limit": "Where our DFT code holds a lanthanide's 4f shell in the core, it uses pslibrary's PAW files with an added f projector. That projector was set by agreement with VASP, so a repeat in VASP isn't wholly independent. "}, "run_times": ["melt and quench of 2 cells with the learned potential PET-MAD, 64 runs (165 atoms): 2,588 to 6,067 s each on 4 vCPUs (AMD EPYC, Intel Xeon).", "r²SCAN relaxation in our DFT code, 128 runs (165 atoms): 529 to 2,604 s each on 16 vCPUs (AMD EPYC, Intel Xeon).", "HSE06 single point in our DFT code, 4 runs (165 atoms): 817 to 1,322 s each on 16 vCPUs (AMD EPYC, Intel Xeon)."]}